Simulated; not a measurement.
{"formula": "BaCu2SiSeS3", "space_group": "P1", "property": "Bader charges", "method": {"name": "r²SCAN, with Bader's analysis of the density", "program": "our DFT code", "known_error": "In our tests on over 100 crystals, our DFT code's and VASP's mean charges of an element differed by 0.01 e in the median, and by about 0.3 e at most, in perchlorates, where our DFT code's match a calculation with all the electrons."}, "notes": ["A Bader charge is not an oxidation state: in a salt it's usually smaller, and in an alloy it also counts how the atoms share the space.", "Our own script averages the atoms' charges, and gives any maximum of the density on a bond between two like atoms of a non-metal or metalloid to those atoms.", "The remaining notes are on the crystal's structure and ground state.", "r²SCAN puts Cu's and Ag's filled d levels too high, so such a compound's gap is typically 0.6 to 1.1 eV too narrow, and can close."], "caution": "The crystal's structure or ground state is in some doubt; see the notes after the results.", "structure": {"cell": {"a": 6.054, "b": 6.127, "c": 6.465, "alpha": 62.36, "beta": 80.13, "gamma": 60.09}, "sites": [["Ba", "1a", 0, 0, 0], ["Cu", "1a", 0.2113, 0.6539, 0.5994], ["Cu", "1a", 0.763, 0.4903, 0.3891], ["Si", "1a", 0.4966, 0.017, 0.4874], ["Se", "1a", 0.5123, 0.6314, 0.8092], ["S", "1a", 0.1663, 0.3917, 0.4798], ["S", "1a", 0.4911, 0.9528, 0.1918], ["S", "1a", 0.8251, 0.0584, 0.5011]], "relaxed_in": "r²SCAN", "starting_structure": "a calculated one from the Open Quantum Materials Database"}, "values": {"mean_charges_e": {"Ba": 1.52, "Cu": 0.45, "Si": 2.55, "Se": -1.14, "S": -1.27}, "mean_basin_volumes_Å3": {"Ba": 27.2, "Cu": 16.4, "Si": 6.3, "Se": 33.0, "S": 28.1}}, "ground_state": {"method": "r²SCAN", "program": "our DFT code", "energy_above_hull_meV_per_atom": 36, "magnetic_order": "none"}, "notes_on_the_results": {"notes": ["The remaining notes are on the crystal's structure and ground state.", "The crystal's relaxation moved far from the starting structure."]}, "run_times": {"this_property": ["Our DFT code, r²SCAN single point with Bader charges (8 atoms, 6×6×6 k-mesh): 47 s on 4 vCPUs (AMD EPYC)."]}}